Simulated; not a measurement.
{"formula": "MgZn3Se4", "space_group": "P-43m", "property": "electronic permittivity and Born charges", "method": {"name": "HSE06 perturbation theory, with the ions held, on the structure from r²SCAN", "program": "dft", "known_error": "In our tests of HSE06 on 19 crystals without moments, the electronic permittivity was typically 2% from the measured one, and at worst 35% too low."}, "notes": ["The indices and the reflectance, at normal incidence, hold well below the gap and above the vibrations, and the polarisability is by Clausius and Mossotti's relation.", "Tensors have x along a and y in the plane of a and b, and a Born tensor is that of the atom at its site's listed position, with a row for each direction of the field.", "The structure's stability wasn't tested in HSE06.", "The remaining notes are on the crystal's structure and ground state.", "The gap in r²SCAN is typically 20 to 30% too narrow, by our tests."], "values": {"electronic_permittivity": 5.55, "refractive_index": 2.36, "principal_refractive_indices": [2.355, 2.355, 2.355], "birefringence": 0.0, "reflectance_below_the_gap": 0.163, "electronic_polarisability_Å3_per_formula_unit": 27.2, "electronic_permittivity_tensor": [[5.55, 0, 0], [0, 5.55, 0], [0, 0, 5.55]], "born_charges_e": [{"site": "Mg", "mean": 1.83}, {"site": "Zn", "mean": 2.08, "tensor": [[2.35, 0, 0], [0, 1.94, 0], [0, 0, 1.94]]}, {"site": "Se", "mean": -2.02, "tensor": [[-2.02, 0.11, 0.11], [0.11, -2.02, 0.11], [0.11, 0.11, -2.02]]}]}, "structure": {"cell": {"a": 5.738}, "sites": [["Mg", "1a", 0, 0, 0], ["Zn", "3c", 0, 0.5, 0.5], ["Se", "4e", 0.2562, 0.2562, 0.2562]], "relaxed_in": "r²SCAN", "starting_structure": "an ordered model of a disordered alloy, made by putting other elements into a structure from the Materials Project or the Crystallography Open Database and relaxing it with the learned potential PET-OMat"}, "ground_state": {"method": "r²SCAN", "program": "dft", "energy_above_hull_meV_per_atom": 14, "magnetic_order": "none"}, "run_times": {"this_property": ["HSE06 single point (8 atoms, 3×3×3 k-mesh): 9 s on 16 vCPUs (AMD EPYC).", "HSE06 DFPT permittivity and Born charges with their ground state (8 atoms, 3×3×3 k-mesh, 6×6×6 k-mesh for the field's response in a reduced basis, 3×3×3 k-mesh for the exact exchange in that response): 7.2 min on 16 vCPUs (AMD EPYC).", "Together these used 2.0 vCPU-hours."]}}